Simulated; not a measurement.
{"formula": "Ba2ZnGe2O7", "space_group": "P-42_1m", "property": "Seebeck coefficient against doping and temperature", "of": {"carriers": "holes"}, "method": {"name": "Boltzmann equation at a constant relaxation time, on HSE06's bands with spin–orbit coupling", "program": "The DFT code and BoltzTraP2 26.3.1", "known_error": "In our only tests with gaps over 1 eV in r²SCAN, on three oxides and TiCoSb, whose gaps reach 2.2 eV, it fell short of all 14 measured coefficients, typically by a third. Our tests had bands that were fitted to HSE06's levels at fewer k-points. Our checks add no k-points between the lines that a note describes, so a value can occasionally be off by several times what they show, above all where many bands cross near an edge, as in a supercell."}, "notes": ["Each mass is that of one parabolic band with as many holes and the same conductivity or Seebeck coefficient.", "The values without an axis are for grains of all orientations side by side.", "While one sign of carrier conducts, the coefficient depends on how the relaxation time changes with energy, and not on its length. The second set of values has scattering in proportion to the density of states, which in doped crystals missed measurements by more, nearly always falling short, and sometimes had the wrong sign.", "Doping only moves the Fermi level in the static crystal's bands, which is crude at 10²¹ per cm³. Phonon drag and polarons are left out, and whether the crystal can be so doped or so heated isn't calculated.", "The remaining notes are on the crystal's structure and ground state.", "The gap in r²SCAN is typically 20 to 30% too narrow, by our tests."], "caution": "Some of these results are doubtful; see the notes after them.", "values": {"net_doping_per_cm3": [1e+18, 1e+19, 1e+20, 1e+21], "seebeck_coefficient_microvolt_per_K": {"300 K": [684, 486, 290, 121], "600 K": [783, 585, 388, 198], "900 K": [830, 632, 434, 238]}, "seebeck_coefficient_with_scattering_by_density_of_states_microvolt_per_K": {"300 K": [628, 430, 233, null], "600 K": [720, 522, 325, 135], "900 K": [776, 577, 379, 185]}, "seebeck_coefficient_by_axis_microvolt_per_K": {"a": {"300 K": [707, 508, 314, null], "600 K": [null, null, null, null], "900 K": [null, null, null, null]}, "c": {"300 K": [659, 461, 264, 79], "600 K": [744, 546, 348, 158], "900 K": [801, 603, 405, 212]}}, "conductivity_over_relaxation_time_1e18_per_ohm_m_s": {"300 K": [0.0055, 0.055, 0.54, null], "600 K": [0.0032, 0.032, 0.32, 2.8], "900 K": [0.0022, 0.022, 0.22, 2.1]}, "conductivity_over_relaxation_time_by_axis_1e18_per_ohm_m_s": {"a": {"300 K": [0.0043, 0.043, 0.43, null], "600 K": [null, null, null, null], "900 K": [null, null, null, null]}, "c": {"300 K": [0.0079, 0.079, 0.76, 5.0], "600 K": [0.0035, 0.035, 0.34, 2.7], "900 K": [0.0021, 0.021, 0.2, 1.8]}}, "fermi_level_below_the_valence_band_top_eV": {"300 K": [-0.15, -0.09, -0.02, 0.05], "600 K": [-0.36, -0.24, -0.12, 0.0], "900 K": [-0.6, -0.42, -0.25, -0.06]}, "conductivity_mass_in_electron_masses": {"300 K": [5.1, 5.1, 5.2, null], "600 K": [8.7, 8.7, 8.8, 10], "900 K": [13, 13, 13, 14]}, "seebeck_mass_in_electron_masses": {"300 K": [4.4, 4.4, 4.4, 4.5], "600 K": [4.7, 4.7, 4.7, 4.7], "900 K": [4.5, 4.5, 4.5, 4.4]}, "highest_power_factor_over_relaxation_time_1e10_W_per_m_K2_s": {"300 K": null, "600 K": 11, "900 K": 12}, "doping_at_that_power_factor_per_cm3": {"300 K": null, "600 K": 1e+21, "900 K": 1e+21}, "seebeck_coefficient_at_that_power_factor_microvolt_per_K": {"300 K": null, "600 K": 198, "900 K": 238}, "gap_of_these_bands_eV": 5.04}, "structure": {"cell": {"a": 8.364, "c": 5.574}, "sites": [["Ba", "4e", 0.1652, 0.6652, 0.4924], ["Zn", "2a", 0, 0, 0], ["Ge", "4e", 0.3587, 0.8587, 0.0387], ["O", "2c", 0, 0.5, 0.8421], ["O", "4e", 0.3614, 0.8614, 0.7295], ["O", "8f", 0.0798, 0.183, 0.8134]], "relaxed_in": "r²SCAN", "starting_structure": "a calculated one from the Materials Project"}, "ground_state": {"method": "r²SCAN", "program": "dft", "energy_above_hull_meV_per_atom": 0, "magnetic_order": "none"}, "notes_on_the_results": {"notes": ["The holes are so heavy that they may hop rather than move in bands, which the calculation assumes.", "HSE06's levels were calculated at every k-point. A rough fit to them, from r²SCAN's bands, served only to choose the first of those k-points.", "The bands have a gap of 5.04 eV.", "Within 0.3 eV of their top, the valence bands have maxima at Z (one valley), at R (2 valleys, 0.12 eV lower), at Γ (one valley, 0.13 eV lower), at M (one valley, 0.18 eV lower) and further off at other points. Valleys with a barrier of under 15 meV between them count as one. Where two bands cross, the interpolation can make the crossing look like a valley.", "The sums count the calculated bands' states within 1.2 eV of the band edges, with BoltzTraP2's limit on the Fermi function's argument (fd._FD_XMAX) set to 60. For the second set, our script finds the mean squared velocity at each energy in bins of 0.005 meV, on up to eight randomly shifted k-meshes.", "BoltzTraP2 interpolated the bands from 229 k-points that symmetry leaves distinct, and misses further points near the edges by about 2 meV. The crystal's lattice planes lie up to 8.4 Å apart, so each k-point near a band edge was put on a line of 20 across the zone, at right angles to those planes. As a check, the sums were repeated with lines of half as many, with other random shifts. That changes the given tables of Seebeck coefficients and conductivities by 5% or less, with a coefficient's size taken as at least 86 μV/K and at most 500. Any that it changes by over 5%, or doesn't give, is null, as is an axis's coefficient wherever its conductivity is. So is any mass or power factor that rests on one, or itself changes by over 10%, or whose best doping isn't settled.", "The highest power factor is sought among the dopings of 10¹⁷ to 10²¹ per cm³ that give the coefficient the carriers' own sign, and leave the Fermi level within 0.5 eV of the gap. At 600 and 900 K it is still rising at one of those limits."]}, "run_times": {"this_property": ["r²SCAN+SOC single point with band energies, 5 runs (24 atoms, 24 k-points): from 20 s (bands at 4 k-points) to 84 s (bands at 57 k-points) on 16 vCPUs (AMD EPYC), summing to 3.2 min.", "Gaussian-process model of a hybrid's correction to the bands, 4 runs: 1 to 2 s each on 4 vCPUs, summing to 7 s.", "HSE06+SOC single point with band energies, 4 runs (24 atoms, 8 k-points, light settings): from 2.3 min to 2.6 min (both of those: bands at 9 k-points) on 32 vCPUs (AMD EPYC), summing to 9.9 min.", "HSE06+SOC single point with band energies, 5 runs (24 atoms, 8 k-points, light settings): from 14 min (bands at 43 k-points) to 36 min (bands at 61 k-points) on 32 vCPUs (Intel Xeon), summing to 2.0 h.", "BoltzTraP2, band interpolation and Boltzmann transport, 2 runs (24 atoms, 42 bands): 53 s (229 irreducible k-points) and 56 s (125 irreducible k-points) on 4 vCPUs (AMD EPYC).", "BoltzTraP2, band interpolation and search for valleys (24 atoms, 42 bands, 46 irreducible k-points): 3 s on 4 vCPUs (AMD EPYC).", "Together these used 70 vCPU-hours."]}}